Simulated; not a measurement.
{"formula": "C13H12CuN2O8", "space_group": "P-1", "property": "effective masses", "method": {"name": "r²SCAN+rVV10 without spin–orbit coupling or phonons, as the bare bands' conductivity masses, averaged over each edge's carriers at 300 K", "program": "The DFT code and BoltzTraP2 26.3.1"}, "notes": ["A carrier's mass is the harmonic mean over directions.", "The distance to the next band is the least at one k-point, among the states within 0.1 eV of the edge.", "The moments are held in their order, which a real crystal may have lost at 300 K. Another order, even of nearly the same energy, can halve or double a heavy mass.", "Values are capped at 50 mₑ. A heavier mass is only rough, and the interpolation's noise can make it far too light.", "Coordinates of k are in the reciprocal axes of the conventional cell.", "The remaining notes are on the crystal's structure and ground state.", "r²SCAN binds monovalent Cu in oxides too weakly against divalent Cu and the metal, by about 0.1 eV for each Cu atom in our test against measurement. So it makes Cu₂O unstable against CuO and Cu, though the real one is stable.", "Without a U, the gap in r²SCAN+rVV10 of a compound with moments on an open d shell can be several times too narrow.", "r²SCAN+rVV10 can choose the wrong magnetic order, or give one to a crystal that really has none."], "caution": "Some of these results are doubtful; see the notes after them.", "structure": {"cell": {"a": 7.018, "b": 9.371, "c": 11.099, "alpha": 106.9, "beta": 91.2, "gamma": 103.48}, "sites": [["N", "2i", 0.1736, 0.1879, 0.485], ["N", "2i", 0.2954, 0.2794, 0.8374], ["H", "2i", 0.0315, 0.6648, 0.712], ["H", "2i", 0.009, 0.0954, 0.1316], ["H", "2i", 0.077, 0.3859, 0.516], ["H", "2i", 0.1468, 0.7632, 0.0104], ["H", "2i", 0.2445, 0.5393, 0.105], ["H", "2i", 0.2624, 0.9848, 0.4385], ["H", "2i", 0.3447, 0.5904, 0.6438], ["H", "2i", 0.3309, 0.6974, 0.3388], ["H", "2i", 0.3689, 0.3576, 0.1924], ["H", "2i", 0.4201, 0.7673, 0.671], ["H", "2i", 0.4048, 0.6491, 0.4529], ["H", "2i", 0.4374, 0.1204, 0.0454], ["Cu", "2i", 0.2772, 0.2467, 0.6608], ["C", "2i", 0.0323, 0.2552, 0.3181], ["C", "2i", 0.0551, 0.1219, 0.2311], ["C", "2i", 0.0924, 0.284, 0.4439], ["C", "2i", 0.136, 0.021, 0.2738], ["C", "2i", 0.1619, 0.875, 0.1867], ["C", "2i", 0.1936, 0.501, 0.839], ["C", "2i", 0.1948, 0.0584, 0.4018], ["C", "2i", 0.2545, 0.4051, 0.913], ["C", "2i", 0.2763, 0.4363, 0.0432], ["C", "2i", 0.345, 0.3333, 0.0908], ["C", "2i", 0.3557, 0.1771, 0.88], ["C", "2i", 0.3816, 0.0426, 0.7729], ["C", "2i", 0.3845, 0.2012, 0.0092], ["O", "2i", 0.13, 0.864, 0.0666], ["O", "2i", 0.148, 0.6221, 0.8917], ["O", "2i", 0.196, 0.4476, 0.7187], ["O", "2i", 0.2059, 0.7744, 0.223], ["O", "2i", 0.3435, 0.05, 0.6617], ["O", "2i", 0.4205, 0.6677, 0.6095], ["O", "2i", 0.4335, 0.9355, 0.7967], ["O", "2i", 0.4174, 0.6412, 0.3627]], "relaxed_in": "r²SCAN+rVV10", "starting_structure": "a measured one from the Crystallography Open Database"}, "values": {"electron_mass_mₑ": "over 50", "electron_masses_by_direction_mₑ": {"at 17° from the normal to the ab plane": "over 50", "at 16° from b": "over 50", "at 3° from the normal to the bc plane": "over 50"}, "electron_density_of_states_mass_mₑ": 20, "effective_density_of_conduction_states_at_300_K_per_cm3": 2.2e+21, "conduction_bottom_at": "zone-boundary point k = (0, 0, 0.5)", "distance_to_the_next_conduction_band_of_its_spin_eV": 0.56, "hole_mass_mₑ": "over 50", "hole_masses_by_direction_mₑ": {"along [011]": 36, "at 10° from [01−1]": "over 50", "normal to the bc plane": "over 50"}, "hole_density_of_states_mass_mₑ": 18, "effective_density_of_valence_states_at_300_K_per_cm3": 2e+21, "valence_top_at": "Γ", "distance_to_the_next_valence_band_of_its_spin_eV": 0.18}, "ground_state": {"method": "r²SCAN+rVV10", "program": "dft", "energy_above_hull_meV_per_atom": 181, "magnetic_order": "antiferromagnetic", "kind_of_order_is_decided_in_this_method": false}, "notes_on_the_results": {"notes": ["The conduction band comes within 0.02 eV of its bottom at the zone-boundary point k = (0, 0.5, −0.5) too.", "Electrons, whose edge lies at the zone-boundary point k = (0, 0, 0.5): 160 mₑ at 17° from the normal to the ab plane, 640 at 16° from b and 2300 at 3° from the normal to the bc plane, with a harmonic mean of 360. Their band comes within 0.02 eV of that edge at the zone-boundary point k = (0, 0.5, −0.5), where the gap counts as direct. Their density-of-states mass, with all bands and valleys, is 19.9 mₑ. At the edge's own wavevector, the next band of its spin lies 0.64 eV higher. Among the states within 0.1 eV of the edge, that vertical distance falls to about 0.56 eV.", "The valence band comes within 0.02 eV of its top at the zone-boundary point k = (0, 0.5, −0.5) too.", "Holes, whose edge lies at Γ: 36.2 mₑ along [011], 1300 at 10° from [01−1] and 35000 normal to the bc plane, with a harmonic mean of 110. Their band comes within 0.02 eV of that edge at the zone-boundary point k = (0, 0.5, −0.5), where the gap counts as direct. Their density-of-states mass, with all bands and valleys, is 18.2 mₑ. At the edge's own wavevector, the next band of its spin lies 0.19 eV lower. Among the states within 0.1 eV of the edge, that vertical distance falls to about 0.18 eV.", "The gap of these bands, 1.82 eV, is well under HSE06's, 3.86, but HSE06 can overstate the gaps of such compounds, so either may be the nearer.", "The remaining notes are on the crystal's structure and ground state.", "Its volume ends 7% smaller than in the measured structure from which it began. The calculation leaves out thermal and zero-point expansion.", "The magnetic order is undecided, since the lowest states are too close to rank with confidence.", "The gap depends on the order: in r²SCAN+rVV10 and on the same k-points, another state, with a net moment of 1.0 μB per formula unit, has a gap that is 0.06 eV narrower."], "on_the_method": {"known_error": "We have no test on magnets or on crystals of molecules or on bands as narrow as its electrons' and holes', whose masses depend strongly on the functional, and whose real carriers often hop as small polarons."}}, "run_times": {"this_property": ["r²SCAN+rVV10 single point with band energies, 4 runs (72 atoms, 72 k-points, spin-polarised): from 3.3 min (bands at 40 k-points) to 12 min (bands at 320 k-points) on 16 vCPUs (Intel Xeon), summing to 28 min.", "BoltzTraP2, band interpolation and Boltzmann transport (72 atoms, 6 bands, 50 irreducible k-points): 3 s on 4 vCPUs (AMD EPYC).", "Together these used 7.4 vCPU-hours."]}}